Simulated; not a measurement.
{"formula": "ScInSe2", "space_group": "R3m", "property": "Seebeck coefficient against doping and temperature", "of": {"carriers": "electrons"}, "method": {"name": "Boltzmann equation at a constant relaxation time, on r²SCAN's bands with spin–orbit coupling and without rVV10", "program": "The DFT code and BoltzTraP2 26.3.1", "known_error": "In our tests on six undoped semimetals at 300 K, it had the wrong sign in four, and missed the measured coefficients by 9 to 177 μV/K. In later tests with the DFT code on ScAs and WSi₂, whose bands overlap by over 1 eV, it had the right signs, and missed their small coefficients by up to 7 μV/K. In our tests on 18 doped crystals with gaps under 1 eV in r²SCAN, it missed 76 measured coefficients by 24 μV/K in the median, and nine in ten by under 100."}, "notes": ["BoltzTraP2 interpolated the bands from 262 k-points that symmetry leaves distinct, and misses further points near the edges by about 1 meV.", "Each mass is that of one parabolic band with as many electrons and the same conductivity or Seebeck coefficient. Those are of the electrons alone, and count the undoped crystal's own among them.", "The values without an axis are for grains of all orientations side by side.", "While one sign of carrier conducts, the coefficient depends on how the relaxation time changes with energy, and not on its length. The second set of values has scattering in proportion to the density of states, which in doped crystals missed measurements by more, nearly always falling short, and sometimes had the wrong sign.", "The highest power factor is sought among the dopings of 10¹⁷ to 10²¹ per cm³ that give the coefficient the carriers' own sign, and leave the Fermi level within 0.5 eV of the gap.", "Doping only moves the Fermi level in the static crystal's bands, which is crude at 10²¹ per cm³. Phonon drag and polarons are left out, and whether the crystal can be so doped or so heated isn't calculated."], "caution": "Some of these results are doubtful; see the notes after them.", "structure": {"cell": {"a": 3.869, "c": 23.192}, "sites": [["Sc", "3a", 0, 0, 0], ["In", "3a", 0, 0, 0.168], ["Se", "3a", 0, 0, 0.3999], ["Se", "3a", 0, 0, 0.6007]], "relaxed_in": "r²SCAN+rVV10", "starting_structure": "a calculated one from the Alexandria database"}, "values": {"net_doping_per_cm3": [1e+18, 1e+19, 1e+20, 1e+21], "seebeck_coefficient_microvolt_per_K": {"300 K": [-46, -230, -140, -43], "600 K": [-15, -70, -196, -85], "900 K": [-2, -22, -160, -120]}, "seebeck_coefficient_with_scattering_by_density_of_states_microvolt_per_K": {"300 K": [153, 47, -90, 20], "600 K": [119, 118, -11, -3], "900 K": [104, 106, 90, -14]}, "seebeck_coefficient_by_axis_microvolt_per_K": {"a": {"300 K": [-130, -263, -143, -50], "600 K": [-87, -142, -214, -98], "900 K": [-68, -93, -210, -136]}, "c": {"300 K": [23, -190, -136, -30], "600 K": [44, -2, -170, -61], "900 K": [56, 42, -92, -87]}}, "conductivity_over_relaxation_time_1e18_per_ohm_m_s": {"300 K": [0.55, 0.87, 6.6, 45], "600 K": [2.5, 2.5, 6.2, 40], "900 K": [5.2, 5.2, 6.7, 35]}, "conductivity_over_relaxation_time_by_axis_1e18_per_ohm_m_s": {"a": {"300 K": [0.38, 0.72, 5.8, 44], "600 K": [1.7, 1.8, 5.5, 40], "900 K": [3.6, 3.7, 5.8, 36]}, "c": {"300 K": [0.91, 1.2, 8.2, 48], "600 K": [4.1, 3.9, 7.5, 41], "900 K": [8.4, 8.2, 8.5, 33]}}, "undoped_seebeck_coefficient_microvolt_per_K": {"300 K": -7, "600 K": -9, "900 K": 1}, "undoped_seebeck_coefficient_with_scattering_by_density_of_states_microvolt_per_K": {"300 K": 155, "600 K": 118, "900 K": 104}, "undoped_seebeck_coefficient_by_axis_microvolt_per_K": {"a": {"300 K": -90, "600 K": -80, "900 K": -66}, "c": {"300 K": 57, "600 K": 48, "900 K": 58}}, "undoped_conductivity_over_relaxation_time_1e18_per_ohm_m_s": {"300 K": 0.56, "600 K": 2.5, "900 K": 5.3}, "undoped_conductivity_over_relaxation_time_by_axis_1e18_per_ohm_m_s": {"a": {"300 K": 0.36, "600 K": 1.7, "900 K": 3.6}, "c": {"300 K": 0.95, "600 K": 4.2, "900 K": 8.5}}, "undoped_carriers_of_each_sign_per_cm3": {"300 K": 2.9e+18, "600 K": 1.5e+19, "900 K": 3.6e+19}, "fermi_level_above_the_conduction_band_bottom_eV": {"300 K": [-0.06, -0.03, 0.05, 0.24], "600 K": [-0.1, -0.08, 0.01, 0.21], "900 K": [-0.14, -0.13, -0.05, 0.18]}, "conductivity_mass_in_electron_masses": {"300 K": [0.4, 0.41, 0.43, 0.62], "600 K": [0.47, 0.47, 0.49, 0.7], "900 K": [0.59, 0.59, 0.61, 0.81]}, "seebeck_mass_in_electron_masses": {"300 K": [1.2, 1.2, 1.2, 1.4], "600 K": [1.2, 1.2, 1.3, 1.5], "900 K": [1.4, 1.4, 1.4, 1.5]}, "highest_power_factor_over_relaxation_time_1e10_W_per_m_K2_s": {"300 K": 13, "600 K": 33, "900 K": 51}, "doping_at_that_power_factor_per_cm3": {"300 K": 1e+20, "600 K": 4e+20, "900 K": 7e+20}, "seebeck_coefficient_at_that_power_factor_microvolt_per_K": {"300 K": -138, "600 K": -132, "900 K": -136}, "gap_of_these_bands_eV": 0.06}, "ground_state": {"method": "r²SCAN+rVV10", "program": "dft", "energy_above_hull_meV_per_atom": 46, "magnetic_order": "none"}, "notes_on_the_results": {"notes": ["The undoped crystal's own electrons and holes change the coefficient by 10 μV/K or more up to 10¹⁹ per cm³ at 300 K, up to 10²⁰ at 600 K and up to 10²⁰ at 900 K, and the second set's often at heavier doping and lower temperature too. Those values hang on the gap, and on giving electrons and holes the same relaxation time. r²SCAN usually makes a gap too narrow. HSE06 gives these bands a gap of 0.36 eV.", "The bands have a gap of 0.06 eV, against a gap of 0.09 eV without spin–orbit coupling. A narrow gap or an overlap can change much with the method, and these results with it.", "Within 0.3 eV of their bottom, the conduction bands have minima at the zone-boundary point k = (0, 0.5, 1) (3 valleys) and at a point near k = (0.31, 0.31, 1.48) (6 valleys, with one spin, 0.26 eV higher). Here k is in the reciprocal axes of the conventional cell. Valleys with a barrier of under 15 meV between them count as one. Where the coupling parts the spins, a valley that is named for a point may lie beside it.", "The undoped values hang on the gap, and the coefficient above all on the assumption that electrons and holes have the same relaxation time. At 300 and 600 K the two sets disagree even in its sign, so the bands alone don't settle it.", "The remaining notes are on the crystal's structure and ground state.", "Another structure of this formula, one built by analogy with a form of TlScSe₂, in space group R-3m, lies 10 meV per atom below the crystal.", "In r²SCAN+rVV10, a gap as narrow as this crystal's is often half the real one, or less."]}, "run_times": {"this_property": ["r²SCAN single point, 3 runs (4 atoms): from 7 s (100 k-points) to 36 s (2,646 k-points) on 4 vCPUs (AMD EPYC), summing to 52 s.", "r²SCAN single point with band energies, 3 runs (4 atoms, 256 k-points): from 11 s (bands at 19 k-points) to 20 s (bands at 151 k-points) on 4 vCPUs (AMD EPYC), summing to 43 s.", "r²SCAN+SOC single point with band energies, 2 runs (4 atoms, 242 k-points): 33 s (bands at 34 k-points) and 35 s (bands at 50 k-points) on 4 vCPUs (AMD EPYC).", "r²SCAN+SOC single point with band energies, 2 runs (4 atoms, 242 k-points): 13 s (bands at 104 k-points) and 15 s (bands at 114 k-points) on 16 vCPUs (AMD EPYC).", "BoltzTraP2, band interpolation and Boltzmann transport (4 atoms, 8 bands, 262 irreducible k-points): 22 s on 4 vCPUs (AMD EPYC).", "BoltzTraP2, band interpolation and search for valleys (4 atoms, 8 bands, 262 irreducible k-points): 20 s on 4 vCPUs (AMD EPYC).", "Together these used 21 vCPU-minutes."]}}